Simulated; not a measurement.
{"formula": "Na3CoO3", "space_group": "P-1", "property": "orbital make-up of the electronic states", "method": {"name": "r²SCAN+U (U = 2.3 eV on Co), with Löwdin's projections of the states", "program": "our DFT code", "known_error": "In our tests on eleven compounds of Cr to Ni, VASP's U, which acts on other orbitals than our DFT code's, gave the d states 1 to 9 points more of the valence edge, in one made the lowest empty state another band's, and moved the d states' centre up by up to 0.4 eV and the anion's p down by up to 0.6 in the five where those were compared, while another choice of orbitals often changes a share by 10 to 60% of itself."}, "notes": ["Our DFT code projects the states on free atoms' orbitals, made orthogonal by Löwdin's method, and our own script averages over energy, so counts and shares are approximate.", "A shell's centre is the mean energy of the middle 80% of its filled states, over all its element's atoms, and its marks are the means around their 10% and 90% points. Its count includes its share of the bonds, so a formally empty shell has one too.", "What a shell has below the lowest energy that is counted, as in the 2s bands of N, O and F, is left out, so its count can be short.", "Energies are from the valence-band top, and states are counted down to −12 eV. A shell may have gaps between its marks, so its centre is a mean and needn't be a level. Weight in a distant band can pull a mark far out, and the centre too.", "The U lowers the filled states of the shell that it acts on and raises the empty ones, so these figures depend on its size.", "The shares of the highest filled and the lowest empty state are means over any states that are degenerate with them. Those within 0.3 eV can differ, since a flatter band nearby can outweigh that state.", "The rest of the states lies in shells that aren't named, such as most elements' outer s, or in no orbital, as between the atoms. Most metals' empty p shells aren't projected on, so their neighbours' counts and shares take in part of that weight.", "The remaining notes are on the crystal's structure and ground state.", "In our tests on oxides, the gap in r²SCAN with a U missed measured ones by 0.5 eV on average, and was about as often too wide as too narrow.", "r²SCAN+U can choose the wrong magnetic order, or give one to a crystal that really has none."], "caution": "The crystal's structure or ground state is in some doubt; see the notes after the results.", "values": {"filled_shells": {"Co 3d": {"electrons_per_atom": 6.9, "centre_eV": -4.0, "lower_mark_eV": -5.9, "upper_mark_eV": -0.6}, "O 2p": {"electrons_per_atom": 5.2, "centre_eV": -1.92, "lower_mark_eV": -4.0, "upper_mark_eV": -0.5}}, "shares_within_0.3_eV_of_the_valence_band_top_percent": {"O 2p": 65, "Co 3d": 32, "the rest": 3}, "shares_within_0.3_eV_of_the_conduction_band_bottom_percent": {"Co 3d": 68, "O 2p": 23, "the rest": 8}, "shares_of_the_highest_filled_state_percent": {"O 2p": 78, "Co 3d": 19, "the rest": 2}, "shares_of_the_lowest_empty_state_percent": {"Co 3d": 46, "O 2p": 27, "the rest": 26}}, "structure": {"cell": {"a": 5.69, "b": 5.878, "c": 6.325, "alpha": 64.38, "beta": 89.37, "gamma": 85.55}, "sites": [["Na", "2i", 0.0632, 0.245, 0.2561], ["Na", "2i", 0.357, 0.7293, 0.0201], ["Na", "2i", 0.4385, 0.7315, 0.5549], ["Co", "2i", 0.1404, 0.3086, 0.6905], ["O", "2i", 0.1945, 0.5758, 0.374], ["O", "2i", 0.2421, 0.0292, 0.6554], ["O", "2i", 0.2534, 0.4069, 0.8999]], "relaxed_in": "r²SCAN+U (U = 2.3 eV on Co)", "starting_structure": "a measured one from the Crystallography Open Database"}, "ground_state": {"method": "r²SCAN+U", "program": "our DFT code", "energy_above_hull_meV_per_atom": 0, "magnetic_order": "antiferromagnetic"}, "notes_on_the_results": {"notes": ["The remaining notes are on the crystal's structure and ground state.", "Learned potentials relaxed some other structures of this formula and put them higher, and DFT didn't calculate them, so one may still be lower.", "The electrons with a U may settle in several states, and this is the lowest that a search found in this cell."]}, "run_times": {"this_property": ["Our DFT code, r²SCAN+U single point with density of states (28 atoms, 60 k-points, 540-point k-mesh for the density of states, spin-polarised): 1.9 min on 16 vCPUs (AMD EPYC)."]}}